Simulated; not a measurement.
{"formula": "Ti2Se3", "space_group": "R-3", "property": "surface energy and work function", "of": {"face": "(2 -1 -1 3)", "termination": "half a plane of Ti, with 3 Se at 1.17 Å beneath it as cut"}, "method": {"name": "r²SCAN on a slab", "program": "dft"}, "notes": ["The cut leaves half of one plane on each side, and a face that ends in a whole plane can have very different values.", "The cut breaks 12.2 Ti–Se (2.57 to 2.62 Å) and 1.4 Ti–Ti (2.92 Å) bonds per nm², for the two new faces together.", "The slab is bare and stoichiometric. A learned potential (PET-OMat) chose its cut and starting positions, from which r²SCAN relaxed it.", "The remaining notes are on the crystal's structure and ground state.", "Without a U, r²SCAN can turn an insulating sulfide or selenide with moments into a metal, as r²SCAN did GaV₄S₈ in our tests, though most such metals had no gap in HSE06 either.", "r²SCAN can give a metal moments that are too large, or that the real one lacks, and can choose the wrong order."], "caution": "Some of these results are doubtful; see the notes after them.", "structure": {"cell": {"a": 6.298, "c": 17.931}, "sites": [["Ti", "3a", 0, 0, 0], ["Ti", "3b", 0, 0, 0.5], ["Ti", "6c", 0, 0, 0.163], ["Se", "18f", 0.0007, 0.3375, 0.9181]], "relaxed_in": "r²SCAN", "starting_structure": "a calculated one from the Alexandria database", "slab": {"atoms": 80, "thickness_A": 11.1, "surface_cell": {"a": 10.91, "b": 13.99, "gamma": 105.1}}}, "values": {"surface_energy_J_per_m2": null, "work_function_eV": null}, "ground_state": {"method": "r²SCAN", "program": "dft", "energy_above_hull_meV_per_atom": 3, "magnetic_order": "ferromagnetic", "kind_of_order_is_decided_in_this_method": false}, "notes_on_the_results": {"notes": ["The slab, or the cell that it's set against, may not have kept the crystal's state of spins and orbitals. So its figures are unreliable, and none is given as a value.", "The remaining notes are on the crystal's structure and ground state.", "The magnetic order is undecided, since the lowest states are too close to rank with confidence."], "on_the_method": {"known_error": "None applies, since it gives no value."}}, "run_times": {"this_property": ["The learned potential PET-OMat, first guess at the structure, which DFT may not use (10 atoms): 8 s on 4 vCPUs (Intel Xeon).", "The learned potential PET-OMat, screening and relaxations of candidate slabs, 3 runs (at most 96 atoms): from 57 s (1 face) to 5.3 min (14 faces) on 16 vCPUs (AMD EPYC), summing to 7.5 min.", "r²SCAN relaxation in a fixed cell, 5 runs (spin-polarised, cell with vacuum): from 72 s (20 atoms, 36 k-points, 5 steps) to 16 min (60 atoms, 18 k-points, 9 steps) on 16 vCPUs, summing to 52 min.", "r²SCAN single point, 10 runs (spin-polarised): from 25 s (20 atoms, 81 k-points, cell with vacuum) to 5.7 min (20 atoms, 480 k-points) on 16 vCPUs, summing to 34 min.", "Together these used 25 vCPU-hours.", "These runs were for 5 cuts of its faces together."]}}